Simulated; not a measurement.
{"formula": "Ca4Bi6O13", "space_group": "Amm2", "property": "effective masses", "method": {"name": "r²SCAN without spin–orbit coupling or phonons, as the bare bands' conductivity masses, averaged over each edge's carriers at 300 K", "program": "The DFT code and BoltzTraP2 26.3.1", "known_error": "In our tests against HSE06 with spin–orbit coupling, r²SCAN's mean masses were 8% off for the electrons of 12 semiconductors and 13% off for the holes of nine, which were mostly too light."}, "notes": ["A carrier's mass is the harmonic mean over directions.", "The distance to the next band is the least at one k-point, among the states within 0.1 eV of the edge.", "Spin–orbit coupling on its heavy atoms can change the masses markedly.", "Values are capped at 50 mₑ. A heavier mass is only rough, and the interpolation's noise can make it far too light.", "The calculated cell is nearly 2 copies of a smaller one. That folds the bands, so the next band can be the same one, brought from another wavevector.", "The remaining notes are on the crystal's structure and ground state.", "With spin–orbit coupling a gap in r²SCAN is usually too narrow, so it needn't be nearer the real one than the gap without."], "structure": {"cell": {"a": 7.229, "b": 17.476, "c": 5.935}, "sites": [["Ca", "8f", 0.2469, 0.2147, 0], ["Bi", "4c", 0.2722, 0, 0.0705], ["Bi", "4d", 0, 0.1118, 0.5495], ["Bi", "4e", 0.5, 0.1137, 0.5578], ["O", "2a", 0, 0, 0.1677], ["O", "4d", 0, 0.217, 0.7157], ["O", "4e", 0.5, 0.2203, 0.7059], ["O", "8f", 0.2432, 0.1536, 0.3559], ["O", "8f", 0.267, 0.0895, 0.84]], "relaxed_in": "r²SCAN", "starting_structure": "a calculated one from the Alexandria database"}, "values": {"electron_mass_mₑ": 0.39, "electron_masses_by_direction_mₑ": {"along a": 0.14, "along c": 1.8, "along b": "over 50"}, "electron_density_of_states_mass_mₑ": 1.7, "effective_density_of_conduction_states_at_300_K_per_cm3": 5.7e+19, "distance_to_the_next_conduction_band_eV": 0.45, "hole_mass_mₑ": 1.4, "hole_masses_by_direction_mₑ": {"along b": 0.83, "along c": 1.9, "along a": 2.8}, "hole_density_of_states_mass_mₑ": 1.5, "effective_density_of_valence_states_at_300_K_per_cm3": 4.6e+19, "distance_to_the_next_valence_band_eV": 0.24}, "ground_state": {"method": "r²SCAN", "program": "dft", "energy_above_hull_meV_per_atom": 4, "magnetic_order": "none"}, "notes_on_the_results": {"notes": ["Electrons: 0.14 mₑ along a, 1.76 along c and 420 along b, with a harmonic mean of 0.39. Their density-of-states mass, with all bands and valleys, is 1.74 mₑ. At the edge's own wavevector, the next band lies 0.65 eV higher. Among the states within 0.1 eV of the edge, that vertical distance falls to about 0.45 eV.", "The remaining notes are on the crystal's structure and ground state.", "Without spin–orbit coupling, a wide gap in r²SCAN of an oxide of Bi is typically within about 10% of the measured edge of absorption."]}, "run_times": {"this_property": ["r²SCAN single point with band energies, 6 runs (23 atoms, 24 k-points): from 17 s (bands at 34 k-points) to 71 s (bands at 320 k-points) on 16 vCPUs (AMD EPYC), summing to 4.7 min.", "BoltzTraP2, band interpolation and Boltzmann transport (23 atoms, 5 bands, 692 irreducible k-points): 14 s on 4 vCPUs (AMD EPYC).", "Together these used 76 vCPU-minutes."]}}